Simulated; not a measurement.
{"material": "Ir(001) on ZnO(11−20) (wurtzite structure)", "family": "metal films on oxides and halides", "design": {"metal": "Ir(001)", "substrate": "ZnO(11-20)"}, "interface": "Ir(001) on ZnO(11−20) (wurtzite structure)", "metal_structure": "fcc", "model": "A clean film on a clean face, at 0 K. It is strained to a common cell with at least six of its atoms to a layer, and never to a smaller one or a multiple of that, even where the two lattices match, so it usually meets the face at many different sites. The work of adhesion is the work to part them, or twice the metal's surface energy if that is less. The contact angle follows from it by the Young–Dupré equation.", "method": "r²SCAN+rVV10 with PAW at 450 eV, in the DFT code. The learned potential PET-MAD searched for the face's reconstruction and the film's placing, and DFT relaxed the lowest that it found, with the ceramic's lower half held and the film's outer layers rigid. There is no dipole correction. Each material's crystal and surface energy, and an insulator's band edges, were calculated once beforehand, and aren't among this design's timed runs.", "check_against_measurements": {"summary": "The work of adhesion was compared with published wetting, mostly read at second hand (Harding 1970, Ogino 1973, Li 1992, Gladkikh 2015, and others). Nearly all is of liquid drops, whose works were divided by 0.78, the median ratio of the liquids' measured tensions to the calculated surface energies. On 46 pairs, changes were 0.73 J/m² off, against 0.84 for predicting none, but changes of substrate alone were no better than predicting none, and Fe, Co and Ni on silica came out about 1 J/m² too low. So the least change is supported only for a change of metal. A single contact angle, fitted to all pairs, does better, at 0.60. Pairs that reacted in the laboratory were left out, though some are allowed here, such as Ti on MgO. The angle was not scored, and the height and the barrier are unchecked. Three pairs that were found later, on Y₂O₃ and BaTiO₃, were missed by 0.4 to 0.6 J/m², and leave those figures nearly as they are. Only 16 of the listed crystals were compared, so the rest are unchecked, as are films of Sb, Bi and compounds.", "properties": {"work of adhesion": {"bar": "missed, with an error in a change of 0.73 J/m² where at most 0.45 was allowed, and 73% of signs right where 80% were needed", "least_change_taken_as_resolved": "0.8 J/m²"}}, "failed": {"a work of adhesion's change between two substrates": "an error in a change of 0.68 J/m², against a bar of 0.45 and 0.60 for predicting no change"}}, "warnings": ["A barrier below about 1 eV may be no barrier at all, since r²SCAN's Fermi level stops near its own conduction edge, which lies up to 0.8 eV below HSE06's."], "caution": "Some of these results are doubtful; see the notes after them.", "work_of_adhesion_J_per_m2": 1.94, "work_to_part_J_per_m2": 1.94, "work_to_part_before_sides_relax_J_per_m2": 2.75, "work_to_part_by_PET_MAD_J_per_m2": 1.5, "given_back_as_sides_relax_J_per_m2": {"film": 0.21, "ceramic": 0.6}, "contact_angle_degrees": 117, "metal_surface_energy_J_per_m2": 3.55, "ceramic_surface_energy_mean_of_both_faces_J_per_m2": 1.36, "first_layer_above_highest_ceramic_atom_angstrom": 1.97, "first_layer_to_nearest_ceramic_atom": {"Ir–Zn": {"least_angstrom": 2.5, "mean_angstrom": 2.63, "film_atoms": 12, "film_atoms_near_the_least": 12, "near_means_within_angstrom": 0.35}, "Ir–O": {"least_angstrom": 2.02, "mean_angstrom": 2.73, "film_atoms": 12, "film_atoms_near_the_least": 6, "near_means_within_angstrom": 0.35}}, "in_the_top_angstrom_of_a_cell_of_the_bare_face": "2 O and 2 Zn", "area_angstrom2": 87.1, "film_principal_strains": [0.0561, -0.0654], "angle_as_laid_between_film_shortest_in_plane_bond_and_face_shortest_repeat_degrees": 40.7, "k_mesh": [4, 2, 1], "electron_barrier_with_HSE06_edges_eV": 0.54, "ceramic_HSE06_gap_on_its_mesh_eV": 2.56, "barrier_range_over_the_middle_atoms_eV": 0.18, "barrier_definition": "The bulk's HSE06 conduction edge, lined up on the electrostatic potential at the slab's middle atoms, less the slab's r²SCAN+rVV10 Fermi level. The range is the span of those atoms' line-ups. That span is between single sites of a thin, relaxed slab, and isn't the mean's error. In 173 test designs the innermost atoms alone moved the mean by at most about 0.25 eV.", "bulk_HSE06_and_r2SCAN_edges_seconds_on_16_CPUs": 14, "structure_relaxed_by_PET_MAD": {"cell_angstrom": [[-5.586, 5.195, 0.0], [-5.586, -10.391, 0.0], [0.0, 0.0, 27.093]], "elements": ["Zn", "Zn", "Zn", "Zn", "Zn", "Zn", "O", "O", "O", "O", "O", "O", "Zn", "Zn", "Zn", "Zn", "Zn", "Zn", "O", "O", "O", "O", "O", "O", "Zn", "Zn", "Zn", "Zn", "Zn", "Zn", "O", "O", "O", "O", "O", "O", "Zn", "Zn", "Zn", "O", "O", "O", "Zn", "Zn", "Zn", "O", "O", "O", "Zn", "Zn", "Zn", "O", "O", "O", "Zn", "Zn", "Zn", "O", "O", "O", "Zn", "Zn", "Zn", "Zn", "Zn", "Zn", "O", "O", "O", "O", "O", "O", "Ir", "Ir", "Ir", "Ir", "Ir", "Ir", "Ir", "Ir", "Ir", "Ir", "Ir", "Ir", "Ir", "Ir", "Ir", "Ir", "Ir", "Ir", "Ir", "Ir", "Ir", "Ir", "Ir", "Ir", "Ir", "Ir", "Ir", "Ir", "Ir", "Ir", "Ir", "Ir", "Ir", "Ir", "Ir", "Ir", "Ir", "Ir", "Ir", "Ir", "Ir", "Ir", "Ir", "Ir", "Ir", "Ir", "Ir", "Ir"], "positions_angstrom": [[-3.511, -5.309, 5.737], [-9.097, -5.309, 5.737], [-3.511, -0.114, 5.737], [-7.66, -2.711, 5.732], [-7.66, -7.906, 5.732], [-2.074, -2.711, 5.732], [-9.349, -1.941, 5.5], [-3.763, 3.254, 5.5], [-3.763, -1.941, 5.5], [-7.411, -4.538, 5.5], [-1.825, 0.658, 5.5], [-7.411, 0.658, 5.5], [-6.493, 0.022, 7.08], [-6.493, -5.173, 7.08], [-0.907, 0.022, 7.08], [-4.68, -7.77, 7.082], [-4.68, 2.621, 7.082], [-4.68, -2.575, 7.082], [-6.534, -1.95, 7.118], [-6.534, -7.146, 7.118], [-6.534, 3.245, 7.118], [-10.225, -4.547, 7.119], [-4.639, 0.648, 7.119], [-4.639, -4.547, 7.119], [-3.724, -5.197, 8.748], [-9.31, -5.197, 8.748], [-3.724, -0.002, 8.748], [-7.448, -2.6, 8.748], [-7.448, -7.795, 8.748], [-1.862, -2.6, 8.748], [-9.31, -1.973, 8.748], [-3.724, 3.222, 8.748], [-3.724, -1.973, 8.748], [-7.448, -4.571, 8.748], [-1.862, 0.624, 8.748], [-7.448, 0.624, 8.748], [-6.518, -0.017, 10.338], [-6.544, -5.211, 10.376], [-0.9, 0.03, 10.347], [-6.505, -1.99, 10.347], [-6.535, -7.184, 10.38], [-6.499, 3.248, 10.361], [-4.664, -7.802, 10.356], [-4.638, 2.635, 10.37], [-4.656, -2.649, 10.318], [-10.189, -4.592, 10.441], [-4.684, 0.665, 10.31], [-4.66, -4.618, 10.416], [-3.705, -5.191, 12.05], [-9.345, -5.214, 12.15], [-3.739, 0.002, 11.86], [-9.293, -1.971, 11.976], [-3.788, 3.192, 12.091], [-3.64, -1.959, 11.847], [-7.474, -2.658, 11.904], [-7.47, -7.728, 12.029], [-1.804, -2.606, 11.968], [-7.455, -4.614, 12.053], [-1.913, 0.69, 11.923], [-7.434, 0.627, 11.957], [-6.628, 0.015, 13.599], [-6.322, -4.997, 13.641], [-1.185, -0.005, 13.544], [-4.557, -7.821, 13.593], [-4.674, 2.516, 13.684], [-4.422, -2.441, 13.506], [-6.391, -2.025, 13.394], [-6.361, -6.999, 13.461], [-6.631, 3.228, 13.668], [-10.486, -4.575, 13.648], [-4.71, 0.44, 13.471], [-4.425, -4.436, 13.734], [-17.598, -7.725, 15.355], [-15.627, -5.786, 15.478], [-13.872, -3.858, 15.562], [-17.772, -12.269, 15.53], [-14.937, -8.782, 15.748], [-13.088, -6.664, 15.72], [-11.206, -4.528, 15.8], [-14.91, -12.864, 15.958], [-13.066, -10.642, 15.939], [-16.716, -3.404, 15.973], [-14.846, -1.374, 15.875], [-18.699, -9.812, 15.872], [-18.638, -7.386, 17.806], [-16.792, -5.283, 17.817], [-14.914, -3.119, 17.854], [-13.045, -0.994, 17.85], [-16.769, -9.068, 17.633], [-14.909, -6.969, 17.677], [-13.037, -4.859, 17.764], [-11.191, -2.685, 17.765], [-15.003, -10.885, 17.723], [-13.109, -8.728, 17.734], [-11.203, -6.586, 17.727], [-9.364, -4.48, 17.754], [-16.794, -7.223, 19.676], [-14.932, -5.058, 19.676], [-13.07, -2.894, 19.676], [-16.794, -11.12, 19.676], [-14.932, -8.955, 19.676], [-13.07, -6.79, 19.676], [-11.207, -4.626, 19.676], [-14.932, -12.852, 19.676], [-13.07, -10.687, 19.676], [-16.794, -3.327, 19.676], [-14.932, -1.162, 19.676], [-18.656, -9.388, 19.676], [-18.656, -7.44, 21.593], [-16.794, -5.275, 21.593], [-14.932, -3.11, 21.593], [-13.069, -0.945, 21.593], [-16.794, -9.172, 21.593], [-14.932, -7.007, 21.593], [-13.069, -4.842, 21.593], [-11.207, -2.677, 21.593], [-14.932, -10.903, 21.593], [-13.069, -8.739, 21.593], [-11.207, -6.574, 21.593], [-9.345, -4.409, 21.593]]}, "structure_relaxed_by_DFT": {"cell_angstrom": [[-5.586, 5.195, 0.0], [-5.586, -10.391, 0.0], [0.0, 0.0, 27.093]], "elements": ["Zn", "Zn", "Zn", "Zn", "Zn", "Zn", "O", "O", "O", "O", "O", "O", "Zn", "Zn", "Zn", "Zn", "Zn", "Zn", "O", "O", "O", "O", "O", "O", "Zn", "Zn", "Zn", "Zn", "Zn", "Zn", "O", "O", "O", "O", "O", "O", "Zn", "Zn", "Zn", "O", "O", "O", "Zn", "Zn", "Zn", "O", "O", "O", "Zn", "Zn", "Zn", "O", "O", "O", "Zn", "Zn", "Zn", "O", "O", "O", "Zn", "Zn", "Zn", "Zn", "Zn", "Zn", "O", "O", "O", "O", "O", "O", "Ir", "Ir", "Ir", "Ir", "Ir", "Ir", "Ir", "Ir", "Ir", "Ir", "Ir", "Ir", "Ir", "Ir", "Ir", "Ir", "Ir", "Ir", "Ir", "Ir", "Ir", "Ir", "Ir", "Ir", "Ir", "Ir", "Ir", "Ir", "Ir", "Ir", "Ir", "Ir", "Ir", "Ir", "Ir", "Ir", "Ir", "Ir", "Ir", "Ir", "Ir", "Ir", "Ir", "Ir", "Ir", "Ir", "Ir", "Ir"], "positions_angstrom": [[-3.511, -5.309, 5.737], [-9.097, -5.309, 5.737], [-3.511, -0.114, 5.737], [-7.66, -2.711, 5.732], [-7.66, -7.906, 5.732], [-2.074, -2.711, 5.732], [-9.349, -1.941, 5.5], [-3.763, 3.254, 5.5], [-3.763, -1.941, 5.5], [-7.411, -4.538, 5.5], [-1.825, 0.658, 5.5], [-7.411, 0.658, 5.5], [-6.493, 0.022, 7.08], [-6.493, -5.173, 7.08], [-0.907, 0.022, 7.08], [-4.68, -7.77, 7.082], [-4.68, 2.621, 7.082], [-4.68, -2.575, 7.082], [-6.534, -1.95, 7.118], [-6.534, -7.146, 7.118], [-6.534, 3.245, 7.118], [-10.225, -4.547, 7.119], [-4.639, 0.648, 7.119], [-4.639, -4.547, 7.119], [-3.724, -5.197, 8.748], [-9.31, -5.197, 8.748], [-3.724, -0.002, 8.748], [-7.448, -2.6, 8.748], [-7.448, -7.795, 8.748], [-1.862, -2.6, 8.748], [-9.31, -1.973, 8.748], [-3.724, 3.222, 8.748], [-3.724, -1.973, 8.748], [-7.448, -4.571, 8.748], [-1.862, 0.624, 8.748], [-7.448, 0.624, 8.748], [-6.526, -0.026, 10.339], [-6.545, -5.214, 10.377], [-0.893, 0.027, 10.345], [-6.502, -1.99, 10.332], [-6.535, -7.181, 10.36], [-6.502, 3.249, 10.347], [-4.67, -7.802, 10.357], [-4.647, 2.634, 10.365], [-4.659, -2.655, 10.323], [-10.191, -4.587, 10.42], [-4.702, 0.668, 10.284], [-4.662, -4.617, 10.404], [-3.717, -5.182, 12.065], [-9.36, -5.21, 12.154], [-3.749, 0.013, 11.834], [-9.296, -1.954, 11.951], [-3.794, 3.204, 12.05], [-3.625, -1.945, 11.822], [-7.492, -2.662, 11.887], [-7.482, -7.725, 12.014], [-1.796, -2.612, 11.965], [-7.475, -4.611, 12.017], [-1.931, 0.701, 11.872], [-7.446, 0.628, 11.935], [-6.607, 0.012, 13.557], [-6.354, -4.979, 13.622], [-1.24, 0.013, 13.518], [-4.57, -7.795, 13.568], [-4.646, 2.546, 13.673], [-4.392, -2.404, 13.494], [-6.359, -2.019, 13.313], [-6.371, -6.969, 13.404], [-6.616, 3.243, 13.634], [-10.552, -4.546, 13.571], [-4.7, 0.49, 13.432], [-4.458, -4.404, 13.706], [-17.593, -7.727, 15.268], [-15.631, -5.771, 15.425], [-13.836, -3.899, 15.483], [-17.727, -12.267, 15.491], [-14.909, -8.768, 15.702], [-13.091, -6.668, 15.666], [-11.18, -4.49, 15.729], [-14.889, -12.887, 15.922], [-13.016, -10.631, 15.901], [-16.733, -3.396, 15.939], [-14.803, -1.408, 15.809], [-18.744, -9.78, 15.819], [-18.616, -7.352, 17.717], [-16.76, -5.262, 17.763], [-14.904, -3.138, 17.787], [-13.03, -0.988, 17.762], [-16.778, -9.08, 17.588], [-14.895, -6.963, 17.621], [-13.024, -4.863, 17.706], [-11.177, -2.696, 17.721], [-15.001, -10.878, 17.604], [-13.13, -8.776, 17.669], [-11.187, -6.596, 17.64], [-9.375, -4.508, 17.704], [-16.78, -7.232, 19.612], [-14.918, -5.067, 19.612], [-13.056, -2.902, 19.612], [-16.78, -11.128, 19.612], [-14.918, -8.964, 19.612], [-13.056, -6.799, 19.612], [-11.194, -4.634, 19.612], [-14.918, -12.86, 19.612], [-13.056, -10.696, 19.612], [-16.78, -3.335, 19.612], [-14.918, -1.17, 19.612], [-18.642, -9.397, 19.612], [-18.642, -7.448, 21.53], [-16.78, -5.284, 21.53], [-14.918, -3.119, 21.53], [-13.056, -0.954, 21.53], [-16.78, -9.18, 21.53], [-14.918, -7.015, 21.53], [-13.056, -4.85, 21.53], [-11.194, -2.686, 21.53], [-14.918, -10.912, 21.53], [-13.056, -8.747, 21.53], [-11.194, -6.582, 21.53], [-9.332, -4.418, 21.53]]}, "notes_on_the_results": {"warnings": ["The first layer's atoms have moved sideways against one another by 0.6 Å in rms, so that layer has turned or rearranged under the rest of the film, and the results are for that structure. In PET-MAD this placing takes 1.50 J/m² to part, against a median of 1.43 for all 16."]}, "run_times": ["search of a film's placings with PET-MAD (120 atoms): 126 s on 16 vCPUs (AMD EPYC).", "r²SCAN+rVV10 relaxation of a slab, 5 runs (48 to 120 atoms): 40 to 691 s each on 16 vCPUs (AMD EPYC, Intel Xeon).", "r²SCAN+rVV10 levels of a slab (120 atoms): 64 s on 16 vCPUs (AMD EPYC)."]}